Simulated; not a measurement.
{"formula": "CaIr2P", "space_group": "I4_1/amd", "property": "optical response and colour of a metal", "method": {"name": "r²SCAN", "program": "dft", "known_error": "In our tests on 21 metals, its reflectance near 633 nm missed the measured one by 4 percentage points in the median, but by 19 to 28 in copper, TiN and AuAl₂, and in an earlier test by 38 in VN."}, "notes": ["The spectrum is that of independent particles, without local fields or spin–orbit coupling. The free electrons' damping isn't calculated, but taken as 0.1 eV. The transitions between bands are smeared by 0.1 eV, and their lifetimes, which would smooth peaks and dips, are left out.", "A reflectance is a flat surface's at normal incidence, and the colour is that of its mirror reflection in daylight. They and ε are means over polarisations. The film is free-standing and has that mean ε, and the sunlight is AM1.5G. The sphere is far smaller than the wavelength, and a value for a range is a mean over photon energy. The dip is the lowest clear local minimum from 390 to 750 nm, and its place is only rough.", "The lowest plasmon is taken as the first energy at which ε₁ rises through zero with an ε₂ under 2, or under 5 if that zero is sharp. The strongest peak of energy loss can lie far higher. Over 8 eV ε₁ often grazes zero, so the plasmon can be many eV wide, and another zero could have counted. Its energy hasn't been tested against measurement."], "values": {"unscreened_plasma_energy_of_free_electrons_eV": 1.67, "least_unscreened_plasma_energy_over_polarisations_eV": 1.6, "polarisation_of_plasmon_and_onset": "along c", "lowest_plasmon_eV": 18.26, "interband_onset_eV": null, "reflectance_percent": {"450 nm": 49, "550 nm": 53, "633 nm": 53, "650 nm": 53}, "permittivity_at_633_nm": {"ε1": 5.2, "ε2": 25}, "dip_in_reflectance": {"wavelength_nm": 390, "reflectance_percent": 47}, "interband_ε2": {"0.5 eV": 25, "0.75 eV": 24, "1 eV": 31, "1.25 eV": 40, "1.5 eV": 28, "2 eV": 25, "3 eV": 13, "5 eV": 7.1}, "colour_CIELAB": {"L*": 78, "a*": -1, "b*": 3, "C*": 3}, "sunlight_absorbed_by_an_opaque_piece_percent": 46, "daylight_through_a_10_nm_film_percent": 20, "width_of_hyperbolic_range_eV": 0.0, "absorption_of_a_small_sphere_in_water_um2_per_um3": {"400 to 700 nm": 13, "700 to 1350 nm": 3.8}, "mean_interband_ε2_from_800_to_2500_nm": 30}, "structure": {"origin_choice": 2, "cell": {"a": 4.016, "c": 34.298}, "sites": [["Ca", "8e", 0, 0.25, 0.0488], ["Ir", "4a", 0, 0.75, 0.125], ["Ir", "4b", 0, 0.25, 0.375], ["Ir", "8e", 0, 0.25, 0.2282], ["P", "8e", 0, 0.25, 0.1632]], "relaxed_in": "r²SCAN", "starting_structure": "a calculated one, made by putting other elements into a structure from the Materials Project or the Crystallography Open Database and relaxing it with the learned potential PET-OMat"}, "ground_state": {"method": "r²SCAN", "program": "dft", "energy_above_hull_meV_per_atom": 0, "magnetic_order": "none"}, "notes_on_the_results": {"notes": ["The free electrons' plasma energy is 1.67 eV (1.6 across c and 1.8 along c). The plasmon is given for light polarised along c, where the crystal conducts best. That polarisation's ε₁ first rises through zero at 0.21 eV, but with an ε₂ of 55 that is too damped to count as a plasmon. The lowest zero that is sharp, or has little loss, is the plasmon at 18.26 eV.", "Up to 8 eV, the mean ε₂ of the transitions between bands has a local peak of 41 at 1.3 eV. For light polarised along c, the ε₂ of the transitions between bands is already over 1 at 0.3 eV, the lowest energy that is looked at, so no onset is given. A clear window, in which it stays under 1 just above the plasmon, is looked for only where the plasmon lies under 5 eV.", "At 633 nm, by axis, ε is 5.0 + 18i across c and 5.5 + 40i along c. Depending on the polarisation, it reflects 48% across c and 62% along c, a contrast of 15 points by the unrounded values.", "The absorption of a small sphere of it in water has no strong, clear peak between 0.5 and 5 eV, but rises to 62 μm² per μm³ by 5 eV. The sphere's plasmon needs ε₁ near −3.5 and a small ε₂.", "From 3.76 eV to 5.23 eV, ε₁ is negative for one polarisation and positive for another, and that is the widest of several such stretches. But to count as hyperbolic it has to be larger in size than ε₂ in both, and no such range is 0.05 eV wide. Within that stretch it comes nearest at 4.70 eV, where ε is 1.4 + 8.5i across c and −1.2 + 7.3i along c."]}, "run_times": {"this_property": ["r²SCAN single point with independent-particle optics (16 atoms, 256 k-points, 128-point k-mesh for the optics, 242 bands, k·p interpolation between the k-points): 3.4 min on 4 vCPUs (AMD EPYC)."]}}